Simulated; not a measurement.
{"material": "amorphous Ge₅Te₈₉Se₆", "nominal_atomic_percent": {"Ge": 5.0, "Se": 6.0, "Te": 89.0}, "how_its_cells_were_made": "A learned potential (a NEP) cooled 6 melts of about 100 atoms (starting temperature 1200 K) at 0.7 K/ps, under 0.3 GPa, and another, PET-MAD, annealed them. VASP, in r²SCAN+rVV10 without spin, then relaxed each glass's atoms and volume at 0 K. The melts were cooled under a load, which was chosen to bring six trial glasses near their measured densities. So fast a quench leaves more disorder than a real glass has, and the composition may really crystallise or unmix.", "cell": "Number 1 of 6. One cell's values scatter about the glass's.", "atoms_in_the_cell": {"Ge": 5, "Se": 6, "Te": 89}, "structure": {"method": "A learned potential's quench, last relaxed in r²SCAN+rVV10 by our DFT code.", "cubic_cell_side_angstrom": 15.365, "positions_angstrom": {"Ge": [[13.53, 4.53, 14.25], [5.28, 0.38, 1.44], [6.77, 1.31, 4.08], [4.3, 6.33, 9.97], [12.32, 4.28, 7.74]], "Se": [[6.54, 2.35, 1.95], [0.94, 14.65, 11.9], [5.53, 14.67, 3.57], [12.09, 3.25, 5.64], [4.07, 10.81, 14.17], [10.78, 5.95, 8.58]], "Te": [[4.01, 2.66, 10.66], [2.69, 2.22, 3.3], [2.83, 1.0, 0.78], [11.3, 11.17, 9.79], [1.79, 12.26, 1.39], [6.4, 0.31, 7.51], [0.57, 12.62, 6.03], [7.46, 6.89, 8.05], [10.03, 0.44, 1.37], [13.8, 11.07, 0.85], [1.99, 2.16, 8.84], [14.41, 5.79, 7.2], [1.4, 15.23, 4.62], [4.28, 8.82, 0.36], [14.14, 4.77, 11.53], [14.43, 13.14, 14.5], [0.69, 6.85, 11.52], [12.56, 1.38, 1.98], [3.17, 6.43, 4.58], [2.59, 4.17, 6.09], [13.14, 12.67, 6.46], [3.01, 10.67, 3.32], [1.22, 6.89, 15.06], [5.86, 9.56, 5.41], [9.04, 9.32, 9.33], [10.41, 4.77, 14.41], [8.92, 14.86, 10.29], [12.44, 4.3, 1.98], [11.32, 13.84, 11.08], [5.33, 12.12, 10.85], [1.37, 13.13, 8.65], [10.56, 14.34, 14.33], [0.56, 9.58, 4.41], [9.58, 9.83, 5.98], [5.81, 7.06, 14.1], [13.05, 7.49, 1.98], [3.99, 5.48, 1.96], [0.1, 3.66, 2.55], [15.11, 3.43, 5.73], [4.68, 11.87, 6.49], [15.31, 10.5, 9.32], [6.02, 2.72, 6.12], [6.31, 14.57, 14.7], [9.53, 12.71, 6.58], [0.91, 4.08, 15.14], [7.64, 12.49, 0.59], [7.9, 10.22, 13.87], [8.85, 4.77, 12.07], [13.85, 0.74, 8.76], [8.2, 9.35, 2.23], [11.36, 1.19, 12.96], [5.08, 8.3, 8.29], [6.68, 12.42, 8.29], [0.12, 1.85, 11.74], [9.84, 13.76, 3.78], [6.86, 6.38, 5.02], [3.18, 14.62, 13.12], [4.84, 14.97, 10.96], [1.75, 6.0, 9.09], [2.26, 9.68, 10.63], [9.38, 8.34, 11.97], [9.42, 4.77, 2.42], [5.95, 4.39, 9.31], [4.17, 4.94, 13.14], [2.98, 15.35, 7.5], [9.27, 0.37, 7.5], [5.45, 8.19, 11.44], [13.91, 7.47, 14.56], [7.72, 2.3, 12.44], [12.78, 0.04, 6.27], [10.58, 10.57, 3.03], [11.92, 2.5, 9.61], [14.29, 11.78, 11.91], [9.48, 5.28, 5.17], [9.38, 1.08, 4.54], [7.89, 12.2, 11.98], [1.59, 10.86, 13.16], [0.11, 6.99, 3.21], [12.21, 8.92, 6.13], [11.13, 10.72, 0.18], [6.45, 11.3, 3.14], [1.6, 8.31, 6.72], [13.96, 1.58, 14.08], [11.96, 9.87, 12.18], [5.69, 2.96, 14.23], [12.47, 7.86, 8.69], [15.28, 13.87, 2.69], [6.73, 6.09, 2.1], [10.64, 7.7, 14.92]]}}, "density": {"method": "The volume that VASP's r²SCAN+rVV10 gave after the learned potential's quench.", "known_error": "It was about 4% under the measured density in 32 chalcogenide glasses and films.", "g_per_cm3": 5.58}, "thermal_conductivity": {"method": "Calculated by the harmonic theory of Allen and Feldman, in r²SCAN+rVV10 without spin, by our plane-wave PAW DFT code. That relaxed the cell's atoms again at its volume, to 0.003 eV/Å, and found its force constants by perturbation theory, at 300 eV and Γ. They were interpolated to 4×4×4 wavevectors. The long-ranged forces of the Born charges are left out in this cell, where the filled and empty levels at that k-point, which may be a defect's, lie within 0.5 eV, and the levels there are smeared by 0.05 eV. A mode's diffusivity sums its couplings to the others by the heat flux, and we gave that sum's delta function a Gaussian's standard deviation of 0.26 meV, which is four spacings of the lower half of the modes. The modes have Bose–Einstein statistics, and the structure is frozen at every temperature. Anharmonicity, the long free paths of sound waves, any electrons' heat and a film's interfaces are left out.", "known_error": "It usually reads low, and it failed its check on changes. For about 35 chalcogenide glasses and films at room temperature, it gave a median of about 0.75 of the measured value, and 0.6 to 1.15 for eight in ten. Most bulk selenides read about 0.7, as did Ge₂Sb₂Te₅, the best-measured film, while one laboratory's films and two Te-rich glasses mostly read high. It followed the changes among bulk Ge–Ga–Se glasses, but among like tellurides it did worse than assuming none. Other temperatures are unchecked, and many such glasses soften or crystallise below 600 K.", "cautions": ["Some of these results are doubtful; see the notes after them."], "at_300_k_w_per_m_k": 0.142, "along_x_y_and_z_at_300_k_w_per_m_k": [0.134, 0.141, 0.15], "by_temperature_w_per_m_k": {"100 K": 0.135, "150 K": 0.139, "200 K": 0.14, "250 K": 0.141, "300 K": 0.142, "400 K": 0.142, "500 K": 0.142, "600 K": 0.142}, "notes_on_the_results": {"cautions": ["In this cell, some interpolated modes away from Γ are imaginary, and are left out.", "It had an imaginary mode of 10.2 cm⁻¹ at Γ, and was pushed along that and relaxed again."]}}, "run_times": ["r²SCAN+rVV10 relaxation, perturbation theory and Allen–Feldman sums in our DFT code (100 atoms): 7,235 s on 16 vCPUs (AMD EPYC)."]}